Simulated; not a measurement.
{"formula": "C15H13Cl3EuN3O", "space_group": "P-1", "property": "magnetic ground state among collinear orders", "method": {"name": "r²SCAN+rVV10", "program": "dft", "known_error": "On compounds whose moments are Eu's in our tests, it told rightly whether a magnet has a net moment or is an antiferromagnet in 40 of 65, gave a net moment to 25 of the 51 antiferromagnets, and gave moments to all 6 that have no magnetic order. Its competing phases and elements may have used any of our builds. Put on one zero, their energies agreed within 0.13 meV per atom in nine of ten, but about one magnetic run in fifty ended in another state."}, "notes": ["The moments are spins alone, and a site's is that within a sphere whose radius is about 0.4 of its atom's shortest bond.", "A label such as Cl1 counts that element's sites, in the structure's order.", "r²SCAN puts Eu's filled 4f levels too high, which narrows the gap of a compound of divalent Eu or closes it, and its volume can be 5% too small. It also binds trivalent Eu too weakly, by about 0.6 eV for each Eu atom beyond its usual error, in our test against measurement.", "Beside the open 4f shell of trivalent Ce, Eu or Yb, the gap in r²SCAN+rVV10 usually opens at the 4f levels, and was 4 to 8 times too narrow in our tests on five oxides."], "caution": "Some of these results are doubtful; see the notes after them.", "values": {"magnetic_order": "ferromagnetic", "kind_of_order_is_decided_in_this_method": false, "net_moment_μB_per_formula_unit": 6.0, "magnetisation_T": 0.18, "site_moments_μB": {"Eu": 6.06, "Cl1": -0.04, "Cl3": -0.04}, "list_of_orders": [{"order": "spins opposed in none of the Eu–Eu pairs at 4.62 Å, all at 6.19 Å, none at 8.75 Å and none at 8.84 Å", "energy_meV_per_magnetic_atom": -0.2}, {"order": "spins opposed in none of the Eu–Eu pairs at 4.62 Å, all at 6.19 Å, all at 8.75 Å and none at 8.84 Å", "energy_meV_per_magnetic_atom": -0.2}, {"order": "spins opposed in none of the Eu–Eu pairs at 4.62 Å, all at 6.19 Å, none at 8.75 Å and all at 8.84 Å", "energy_meV_per_magnetic_atom": -0.2}, {"order": "spins opposed in none of the Eu–Eu pairs at 4.62 Å, all at 6.19 Å, all at 8.75 Å and all at 8.84 Å", "energy_meV_per_magnetic_atom": -0.2}, {"order": "parallel spins", "energy_meV_per_magnetic_atom": 0}, {"order": "spins opposed in all of the Eu–Eu pairs at 4.62 Å, all at 6.19 Å, all at 8.75 Å and none at 8.84 Å", "energy_meV_per_magnetic_atom": 0.1}]}, "structure": {"cell": {"a": 9.683, "b": 9.816, "c": 10.015, "alpha": 94.79, "beta": 109.42, "gamma": 113.21}, "sites": [["N", "2i", 0.1298, 0.3565, 0.2153], ["N", "2i", 0.2043, 0.7528, 0.8854], ["N", "2i", 0.332, 0.8055, 0.6822], ["H", "2i", 0.0414, 0.9196, 0.394], ["H", "2i", 0.0456, 0.3018, 0.8548], ["H", "2i", 0.168, 1.0329, 0.5395], ["H", "2i", 0.161, 0.6819, 0.1962], ["H", "2i", 0.2038, 0.0441, 0.2218], ["H", "2i", 0.3031, 0.8092, 0.4704], ["H", "2i", 0.3108, 0.0883, 0.0299], ["H", "2i", 0.3418, 0.3902, 0.9448], ["H", "2i", 0.3576, 0.4334, 0.3807], ["H", "2i", 0.4004, 0.0982, 0.4788], ["H", "2i", 0.4091, 0.1678, 0.8943], ["H", "2i", 0.4584, 0.7563, 0.2765], ["H", "2i", 0.5069, 0.4694, 0.219], ["Eu", "2i", 0.0296, 0.7275, 0.62], ["C", "2i", 0.0431, 0.3249, 0.0702], ["C", "2i", 0.1169, 0.3336, 0.971], ["C", "2i", 0.1334, 0.7179, 0.9808], ["C", "2i", 0.2217, 0.7173, 0.123], ["C", "2i", 0.2846, 0.3841, 0.0222], ["C", "2i", 0.292, 0.4079, 0.2634], ["C", "2i", 0.3341, 0.0857, 0.2491], ["C", "2i", 0.3655, 0.7935, 0.9294], ["C", "2i", 0.375, 0.4255, 0.1715], ["C", "2i", 0.387, 0.758, 0.1677], ["C", "2i", 0.3922, 0.8316, 0.5795], ["C", "2i", 0.3949, 0.1123, 0.1418], ["C", "2i", 0.437, 0.8308, 0.8205], ["C", "2i", 0.4429, 0.1158, 0.3917], ["C", "2i", 0.4611, 0.7983, 0.071], ["O", "2i", 0.1213, 0.9257, 0.4882], ["Cl", "2i", 0.0044, 0.568, 0.3581], ["Cl", "2i", 0.0859, 1.0005, 0.7818], ["Cl", "2i", 0.2589, 0.2881, 0.5662]], "relaxed_in": "r²SCAN+rVV10", "starting_structure": "a measured one from the Crystallography Open Database"}, "ground_state": {"method": "r²SCAN+rVV10", "program": "dft", "energy_above_hull_meV_per_atom": 204}, "notes_on_the_results": {"notes": ["By their coarse meshes of k-points, the list's energies can be several meV off.", "The lowest orders that were compared lie within 1 meV per magnetic atom of each other, so in this method the crystal would order only below about 10 K, if at all, unless other pairs of spins couple more strongly.", "Its Eu has a moment of about 6 μB, which marks it as trivalent, or nearly so. The real trivalent ion has no moment in its ground state, since its orbital moment, which is left out here, cancels its spin. r²SCAN+rVV10 also puts its one empty majority-spin 4f level at or just above the Fermi level, which closes any real gap or makes it far too narrow.", "The magnetic order is undecided, since the lowest states are too close to rank with confidence. One of them has opposed spins and no net moment, and the values are for another.", "No state is clearly lower than this one, of those found from 16 collinear starts. The list's distances and energies, per Eu, are from rougher runs with fewer k-points, on the structure relaxed from parallel spins. With the full k-points, and relaxed only where that promised a gain, the best other state lies 0.2 meV per Eu lower. That is so slight that parallel spins are shown by convention. The list leaves out further states, from 0.0 up."]}}